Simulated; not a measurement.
{"formula": "Sc2Nb3Si4", "space_group": "P2_1/c", "property": "orbital make-up of the electronic states", "method": {"name": "r²SCAN, with Löwdin's projections of the states", "program": "our DFT code", "known_error": "In our tests on 61 crystals, our DFT code and VASP agreed within 0.05 eV on a centre and 1 point on a share nine times in ten, but another choice of orbitals often changes a share by 10 to 60% of itself, and typically moves a centre by 0.1 eV, or by 0.3 for an early metal's d and 0.7 for a metal's p."}, "notes": ["Our DFT code projects the states on free atoms' orbitals, made orthogonal by Löwdin's method, and our own script averages over energy, so counts and shares are approximate.", "A shell's centre is the mean energy of the middle 80% of its filled states, over all its element's atoms, and its marks are the means around their 10% and 90% points. Its count includes its share of the bonds, so a formally empty shell has one too.", "Energies are from the Fermi level, and states are counted down to −17 eV. A shell may have gaps between its marks, so its centre is a mean and needn't be a level. Weight in a distant band can pull a mark far out, and the centre too.", "Densities of states are of both spins, and are converged to about 5%, except beside narrow peaks and in dips. Those at the Fermi level are averaged over about 0.1 eV, so beside a steep edge they take in its tail.", "The rest of the states lies in shells that aren't named, such as most elements' outer s, or in no orbital, as between the atoms. Most metals' empty p shells aren't projected on, so their neighbours' counts and shares take in part of that weight.", "The d shell of Sc is wide enough to take in part of the neighbours' states, so its weight in the filled states and at the Fermi level can be too high."], "structure": {"cell": {"a": 6.888, "b": 6.898, "c": 6.72, "beta": 108.8}, "sites": [["Sc", "4e", 0.3114, 0.1716, 0.4353], ["Nb", "2a", 0, 0, 0], ["Nb", "4e", 0.2465, 0.6801, 0.2536], ["Si", "4e", 0.0134, 0.1258, 0.6288], ["Si", "4e", 0.4208, 0.5304, 0.6383]], "relaxed_in": "r²SCAN", "starting_structure": "a calculated one from the Alexandria database"}, "values": {"filled_shells": {"Sc 3d": {"electrons_per_atom": 1.9, "centre_eV": -1.83, "lower_mark_eV": -5.7, "upper_mark_eV": -0.3}, "Nb 4d": {"electrons_per_atom": 4.4, "centre_eV": -2.31, "lower_mark_eV": -5.9, "upper_mark_eV": -0.5}, "Si 3p": {"electrons_per_atom": 2.9, "centre_eV": -3.17, "lower_mark_eV": -6.0, "upper_mark_eV": -1.3}}, "states_at_the_fermi_level_per_eV_per_atom": 0.42, "mean_states_per_eV_per_atom_in_ranges_from_the_fermi_level": {"−1.5 to 0 eV": 0.64, "−0.3 to 0 eV": 0.49, "0 to 0.3 eV": 0.34, "0 to 1.5 eV": 0.39}, "shares_at_the_fermi_level_percent": {"Nb 4d": 56, "Sc 3d": 26, "Si 3p": 12, "the rest": 7}, "states_at_the_fermi_level_per_eV_per_atom_of_its_element": {"Sc 3d": 0.49, "Nb 4d": 0.7, "Si 3p": 0.11}}, "ground_state": {"method": "r²SCAN", "program": "our DFT code", "energy_above_hull_meV_per_atom": 0, "magnetic_order": "none"}, "notes_on_the_results": {"notes": ["Within 1.5 eV of the Fermi level the density of states, per eV and atom and averaged over about 0.1 eV, is highest (0.86) at −1.15 eV. Within 1.5 eV of the Fermi level it is lowest (0.12) at +0.40 eV."]}, "run_times": {"this_property": ["Our DFT code, r²SCAN single point with density of states (18 atoms, 180 k-points, 1,100-point k-mesh for the density of states): 63 s on 16 vCPUs (AMD EPYC)."]}}